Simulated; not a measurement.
{"formula": "Rb3SbSe3", "space_group": "P2_13", "property": "Bader charges", "method": {"name": "r²SCAN+rVV10, with Bader's analysis of the density", "program": "our DFT code", "known_error": "In our tests on over 100 crystals, our DFT code's and VASP's mean charges of an element differed by 0.01 e in the median, and by about 0.3 e at most, in perchlorates, where our DFT code's match a calculation with all the electrons."}, "notes": ["A Bader charge is not an oxidation state: in a salt it's usually smaller, and in an alloy it also counts how the atoms share the space.", "Our own script averages the atoms' charges, and gives any maximum of the density on a bond between two like atoms of a non-metal or metalloid to those atoms.", "The values leave out spin–orbit coupling.", "The remaining notes are on the crystal's structure and ground state.", "The gap in r²SCAN+rVV10 is typically 20 to 30% too narrow, by our tests."], "structure": {"cell": {"a": 10.095}, "sites": [["Rb", "4a", 0.0733, 0.0733, 0.0733], ["Rb", "4a", 0.3126, 0.3126, 0.3126], ["Rb", "4a", 0.8196, 0.8196, 0.8196], ["Sb", "4a", 0.5293, 0.5293, 0.5293], ["Se", "12b", 0.0036, 0.2135, 0.3965]], "relaxed_in": "r²SCAN+rVV10", "starting_structure": "a measured one from the Crystallography Open Database"}, "values": {"mean_charges_e": {"Rb": 0.8, "Sb": 0.8, "Se": -1.06}, "mean_basin_volumes_Å3": {"Rb": 29.6, "Sb": 34.8, "Se": 44.4}}, "ground_state": {"method": "r²SCAN+rVV10", "program": "our DFT code", "energy_above_hull_meV_per_atom": 0, "magnetic_order": "none"}, "run_times": {"this_property": ["Our DFT code, r²SCAN+rVV10 single point with Bader charges (28 atoms, 54 k-points): 28 s on 16 vCPUs (AMD EPYC)."]}}